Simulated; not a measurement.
{"formula": "HfMnP", "space_group": "Pnma", "property": "magnetic ordering temperature, exchange couplings and magnons", "method": {"name": "r²SCAN linear response, with a classical Monte Carlo", "program": "The DFT code and UppASD 6.0.2"}, "notes": ["The spins are turned slightly, with all the electrons free to relax, and the energy is mapped on E = −Σ J e·e over pairs of unit vectors, so a positive J favours parallel spins.", "The Curie–Weiss temperature is much rougher than an ordering temperature, and can have the wrong sign where couplings compete.", "A coupling's neighbours are the number of such pairs that an atom of its first site has, on average.", "The values leave out spin–orbit coupling.", "The remaining notes are on the crystal's structure and ground state.", "r²SCAN can give a metal moments that are too large, or that the real one lacks, and can choose the wrong order."], "caution": "The crystal's structure or ground state is in some doubt; see the notes after the results.", "structure": {"cell": {"a": 6.377, "b": 3.584, "c": 7.513}, "sites": [["Hf", "4c", 0.0349, 0.25, 0.1748], ["Mn", "4c", 0.135, 0.25, 0.56], ["P", "4c", 0.2633, 0.25, 0.8703]], "relaxed_in": "r²SCAN", "starting_structure": "a calculated one from the Materials Project"}, "values": {"curie_temperature_K": 525, "mean_field_temperature_K": 740, "curie_weiss_temperature_K": 740, "model_keeps_the_order": true, "magnon_bandwidth_meV": 360, "spin_wave_stiffness_meV_Å2": 473, "exchange_stiffness_pJ_per_m": 9.1, "mean_spins_with_what_they_induce_μB": {"Mn": 2.06}, "chief_couplings": [{"pair": "Mn–Mn", "distance_Å": 2.64, "neighbours": 2, "J_meV": 9.3}, {"pair": "Mn–Mn", "distance_Å": 3.58, "neighbours": 2, "J_meV": 57.5}, {"pair": "Mn–Mn", "distance_Å": 4.28, "neighbours": 2, "J_meV": -6.4}, {"pair": "Mn–Mn", "distance_Å": 5.07, "neighbours": 2, "J_meV": 9.2}, {"pair": "Mn–Mn", "distance_Å": 5.58, "neighbours": 4, "J_meV": 7.6}, {"pair": "Mn–Mn", "distance_Å": 6.69, "neighbours": 4, "J_meV": -2.4}]}, "ground_state": {"method": "r²SCAN", "program": "dft", "energy_above_hull_meV_per_atom": 0, "magnetic_order": "ferromagnetic"}, "notes_on_the_results": {"notes": ["In this calculation it is a metal. The moment on Hf (0.23 μB) counts as induced, and not as a spin. Induced moments are by Hirshfeld's partitioning.", "All of one atom's couplings add up to: Mn +191 meV. The model fades them out between 12 and 24 Å, and each sum is of the faded ones, though the chief couplings are given whole.", "In the model this order is stable against every small turn, so no spiral, canting or other order lies lower.", "The magnons are from linear spin-wave theory without anisotropy. Their stiffness is the geometric mean of three principal values that run from 200 to 1100 meV Å². The higher magnons would be broadened by the electrons' spin flips.", "The response is on a k-mesh of 512 points, with a smearing of 0.1 eV.", "A metal's distant couplings converge slowly. In our test on 142 metals of up to 16 atoms, by the force theorem, a k-mesh 1.5 times as fine, with the couplings faded out by 36 Å, changed the mean-field temperature by a median 1%. It changed those stiffnesses and magnon speeds that we would give as values by a median 3%, and one in ten by over 14%, and it reversed the order's stability against small turns in 9 of the metals.", "The remaining notes are on the crystal's structure and ground state.", "Learned potentials relaxed some other structures of this formula and put them higher, and DFT didn't calculate them, so one may still be lower."]}, "run_times": {"this_property": ["r²SCAN single point (12 atoms, 90 k-points, spin-polarised, light settings): 12 s on 4 vCPUs (AMD EPYC).", "r²SCAN single point with exchange couplings (12 atoms, 512 k-points, spin-polarised): 12 min on 16 vCPUs (Intel Xeon).", "UppASD, classical Heisenberg Monte Carlo temperature scan with the model's ground state and spin waves (4 spins and 2,680 couplings per cell, supercells of some thousands of spins): 4.6 min on 4 vCPUs (Intel Xeon).", "Together these used 3.6 vCPU-hours."]}}